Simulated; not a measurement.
{"formula": "NiIr2", "space_group": "Immm", "property": "surface energy and work function", "of": {"face": "(0 1 1)", "terminations": ["Ir, with Ir at 1.10 Å beneath it as cut", "Ni, with Ir at 1.12 Å beneath it as cut"]}, "method": {"name": "r²SCAN on a slab", "program": "dft", "known_error": "In our r²SCAN tests, work functions were 0.2 eV too low on average and up to 0.7 (37 faces of 16 crystals), and five elements' mean surface energies within 21% of measurement; compounds' are untested."}, "notes": ["The slab has no spin, so any moment that Ni would take up at the face is left out.", "The surface stress is rough: in our test on one face of a metal, it went from 0.8 to 1.9 N/m with the mesh and the thickness.", "The cut breaks 42.7 Ni–Ir (2.63 Å) and 17.1 Ir–Ir (2.65 Å) bonds per nm², for the two new faces together.", "The slab's two sides differ, so its energy and stress are their means, and any pair of numbers is in the order of the terminations.", "The slab is bare and stoichiometric. A learned potential (PET-OMat) chose its cut and starting positions, from which r²SCAN relaxed it, with its middle held. A reconstruction may have been missed, and no other thickness was tried.", "The values leave out spin–orbit coupling."], "values": {"mean_surface_energy_J_per_m2": 2.73, "work_function_eV": [5.57, 4.65], "mean_tensile_surface_stress_averaged_over_directions_N_per_m": 1.9, "outer_atoms_move_out_from_slab_middle_A": [{"Ir": -0.18}, {"Ni": -0.17}]}, "structure": {"cell": {"a": 2.703, "b": 3.687, "c": 7.849}, "sites": [["Ni", "2a", 0, 0, 0], ["Ir", "4i", 0, 0, 0.3348]], "relaxed_in": "r²SCAN", "starting_structure": "a calculated one, made by putting other elements into a structure from the Materials Project or the Crystallography Open Database and relaxing it with the learned potential PET-OMat", "slab": {"atoms": 15, "thickness_A": 16.7, "surface_cell": {"a": 2.7, "b": 4.54, "gamma": 72.7}}}, "ground_state": {"method": "r²SCAN", "program": "dft", "energy_above_hull_meV_per_atom": 7, "magnetic_order": "none"}, "notes_on_the_results": {"notes": ["Another cut of this face gives 2.76 J/m²."]}, "run_times": {"this_property": ["The learned potential PET-OMat, first guess at the structure, which DFT may not use (3 atoms): 8 s on 4 vCPUs (Intel Xeon).", "The learned potential PET-OMat, screening and relaxations of candidate slabs, 3 runs (at most 112 atoms): from 26 s (1 face) to 94 s (13 faces) on 16 vCPUs (AMD EPYC), summing to 2.4 min.", "r²SCAN relaxation in a fixed cell (21 atoms, 64 k-points, cell with vacuum, 4 steps): 50 s on 4 vCPUs (AMD EPYC 9R45).", "r²SCAN single point, 3 runs: from 12 s (6 atoms, 2,800 k-points) to 26 s (6 atoms, 2,720 k-points) on 16 vCPUs (AMD EPYC), summing to 61 s.", "r²SCAN single point (3 atoms, 4,320 k-points): 21 s on 4 vCPUs (Intel Xeon 6975P-C).", "r²SCAN relaxation in a fixed cell, 4 runs (cell with vacuum): from 26 s (12 atoms, 140 k-points, 4 steps) to 74 s (30 atoms, 70 k-points, 4 steps) on 16 vCPUs (Intel Xeon), summing to 3.0 min.", "r²SCAN single point, 3 runs: from 46 s (3 atoms, 4,800 k-points) to 73 s (12 atoms, 300 k-points, cell with vacuum) on 4 vCPUs (Intel Xeon), summing to 2.8 min.", "r²SCAN single point, 3 runs (cell with vacuum): from 29 s (24 atoms, 160 k-points) to 84 s (15 atoms, 240 k-points) on 16 vCPUs, summing to 2.7 min.", "Together these used 2.7 vCPU-hours.", "These runs were for 5 cuts of its faces together."]}}